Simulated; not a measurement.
{"formula": "BiInSe2", "space_group": "R3m", "property": "spontaneous polarisation and its reversal", "method": {"name": "r²SCAN+rVV10, with a search for a non-polar structure from which the Berry phase could be followed, at 0 K", "program": "The DFT code, with our own scripts for that search", "known_error": "In our tests on eight crystals a second program repeated the reference's energy within about 4 meV per atom, but those references all had sound paths to their crystals, and lay less than 200 meV per atom above them."}, "notes": ["The reference was relaxed with its symmetry held, and is given with its own axes, origin and order of sites.", "References were sought only in the crystal's primitive cell. An antipolar order that needs a larger cell wasn't tried, and could lie far lower, even below the crystal.", "The values leave out spin–orbit coupling.", "The remaining notes are on the crystal's structure and ground state.", "The ground state's two gaps alone don't show whether spin–orbit coupling has inverted the bands.", "Without spin–orbit coupling, the gap in r²SCAN+rVV10 of a compound of Pb, Bi or Po can be far wider than the real one, as it is in PbTe and Bi₂Te₃.", "With spin–orbit coupling a gap in r²SCAN+rVV10 is usually too narrow, unless the bands are inverted, so it needn't be nearer the real one than the gap without."], "caution": "Some of these results are doubtful; see the notes after them.", "values": {"spontaneous_polarisation_μC_per_cm2": null, "switching_barrier_upper_bound_meV_per_atom": null, "polar_well_depth_upper_bound_meV_per_atom": -28.1, "ideal_switching_field_upper_bound_MV_per_cm": null, "reference_energy_above_the_crystal_meV_per_atom": -28.1, "reference_structure": {"space_group": "R-3m", "cell": {"a": 4.257, "c": 21.439}, "sites": [["Bi", "3a", 0, 0, 0], ["In", "3b", 0, 0, 0.5], ["Se", "6c", 0, 0, 0.2549]]}}, "structure": {"cell": {"a": 4.157, "c": 23.44}, "sites": [["Bi", "3a", 0, 0, 0], ["In", "3a", 0, 0, 0.1759], ["Se", "3a", 0, 0, 0.4023], ["Se", "3a", 0, 0, 0.5879]], "relaxed_in": "r²SCAN+rVV10", "starting_structure": "a calculated one from the Alexandria database"}, "ground_state": {"method": "r²SCAN+rVV10", "program": "dft", "energy_above_hull_meV_per_atom": 115, "magnetic_order": "none"}, "notes_on_the_results": {"notes": ["No polarisation or barrier is given. The reference is a non-polar structure halfway to the reversed crystal, but it has no gap, or one under 0.15 eV, in r²SCAN+rVV10 (whose gaps are usually too narrow). Each atom is taken straight to a nearby place of its kind in the reversed copy, so routes on which a group turns far, and most on which layers slide, aren't tried.", "The search went on to far references, which take a large shear, or a shift of over 1.2 Å for some atom or 0.56 Å as a root mean square, but any that DFT was given couldn't be relaxed, or changed too far as it relaxed.", "The reference lies below the crystal, so the crystal is at best metastable.", "The remaining notes are on the crystal's structure and ground state.", "Another structure of this formula, one built by analogy with a form of TlBiSe₂, in space group R-3m, lies 26 meV per atom below the crystal."]}, "run_times": {"this_property": ["r²SCAN+rVV10 relaxation, 2 runs (4 atoms, 160 k-points): 30 s (6 steps) and 40 s (9 steps) on 4 vCPUs (Intel Xeon).", "r²SCAN+rVV10 relaxation, 4 runs (4 atoms): from 16 s (375 k-points, 6 steps) to 40 s (1,872 k-points, 6 steps) on 16 vCPUs, summing to 1.7 min.", "r²SCAN+rVV10 single point with band energies, 2 runs (4 atoms, 240 k-points): 6 s (bands at 310 k-points) and 17 s (bands at 1,819 k-points) on 16 vCPUs (AMD EPYC).", "r²SCAN+rVV10 single point with band energies, 2 runs (4 atoms, 240 k-points): 16 s (bands at 56 k-points) and 21 s (bands at 89 k-points) on 4 vCPUs (Intel Xeon).", "Together these used 41 vCPU-minutes."]}}